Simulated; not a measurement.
{"property": "core-level binding energies and their shifts (XPS)", "surface": "bare Ru(0001)", "species": "BuSH (butanethiol), adsorbed whole. Its S is bonded to 2 Ru of the surface.", "structure_from": "r²SCAN+rVV10 in our DFT code relaxed it, after a search with a learned potential. It's the lowest structure found in which the adsorbate stays whole, but the search also met a lower product of a reaction. In that functional it lies at -2.09 eV from the clean slab and the free adsorbate.", "series": ["Core levels after adsorption of H2S and the thiols, RSH, on bare Ru(0001), changing the group R", "Core levels after adsorption of butyl compounds, BuX, on bare Ru(0001), changing the head group X", "Core levels after adsorption of BuSH on the close-packed faces of bare metals, changing the metal", "Core levels after adsorption of BuSH on the metals, nitrides and oxides that meet in selective deposition, changing the surface", "Core levels after adsorption of BuSH on Ru(0001), changing how the surface is ended"], "slab": "The slab was cut from the bulk crystal, with 4 atomic layers. The lowest 2 are held at the bulk's places. Here its cell has 64 Ru, 4 C, S and 10 H in all, on 1.01 nm², which makes 0.99 of the added species per nm².", "definition": "A binding energy is the energy that takes one electron out of that atom's core shell, with the other electrons relaxed and the nuclei held, as in the main line of an X-ray photoelectron spectrum (XPS). It counts from the Fermi level. For a shift from a gas, the clean face's work function is added. A shift is this line less the other, so that a positive one is a higher binding energy. Its initial-state part is the change in the depth of the shell's Kohn–Sham level without a hole, and its final-state part is the rest, which is negative where the hole is better screened. Satellites, multiplets and vibrations are left out.", "method": "Plane-wave PAW DFT in VASP 6.6.1, in r²SCAN, RPBE and PBEsol, all on that one structure, with a cutoff of 450 eV, real-space projectors, Gaussian smearing of 0.15 eV, a shifted 3×3 mesh, and the Coulomb kernel cut off across the vacuum. The PAW files are Ru, C, S_GW and H. Each energy is the difference of two self-consistent total energies, with and without the hole (ΔSCF). The hole is spherical and has no spin, and the rest of the core is frozen. The runs have no spin. The electron goes to the Fermi level. Our own classical correction, for a charge and its mirror image with the calculated dipole, takes out the repulsion of the hole's periodic images. Charges are Bader's, from critic2, and count the hole's own. They're only a rough guide to a shift, since a hole makes its atom's basin swell, and the border between two atoms of one element moves easily. So a species' gain of Bader electrons overstates what the hole draws from the slab, most of all where its atom is bonded to the surface. A bond here is a distance within about 0.4 Å of the sum of two covalent radii.", "scale": "The calculation gives only differences, so each functional is made to match one measured line of each element, which no shift depends on: S 2p3/2 at 170.2 eV in H2S gas (as given by Jolly, 1980); C 1s at 290.84 eV in CH4 gas (as given by Wang and Chong, 2025); Ru 3d5/2 at 280 eV from the Fermi level in ruthenium (as given by the X-Ray Data Booklet).", "known_errors": "Our lab check was on faces of metals, clean and with atoms or small molecules. r²SCAN missed 19 measured shifts of the substrate's own top atoms by 0.07 eV on average, or 20% of their mean size (RPBE by 0.06 eV and PBEsol by 0.06 eV), and by 0.1 at most, and had the right sign in 15 of the 15 of 0.2 eV or more. It missed 34 binding energies by 0.20 eV on average, or 0.05% (RPBE by 0.26 eV and PBEsol by 0.27 eV), and by 0.7 at most. In a change of those from one species or surface to another it missed by 0.29 eV, or 23% of the changes' mean size. That met our own marks. It had no case like this one, with such a species on this sort of substrate, so these values' errors may be larger. On the molecules by which we chose the PAW files, r²SCAN's shifts differed on average from those of all-electron PySCF, whose whole core relaxes, by 0.29 eV for S (6%; 6 molecules; 0.05 eV in the final-state part alone), 0.05 eV for C (1%; 10 molecules; 0.03 eV in the final-state part alone) and 0.34 eV for Ru (5%; 3 molecules; 0.07 eV in the final-state part alone). In tests on Al, Cu or Ru, a line moved by 0.02 eV on average and 0.07 at most with the holes twice as far apart, at the same coverage (6 holes, in PBEsol); by 0.01 eV on average and 0.02 at most with a finer k-mesh (6 holes, in PBEsol); by 0.04 eV on average and 0.14 at most with a cutoff of 600 eV and exact projectors (6 holes, in r²SCAN). At the top of a tall species the holes' distance moved one by 0.11 eV. No thicker slab of a metal was tested. No shift of a surface species from a free molecule was checked against measurements, and such a one also has the error of the face's vacuum level. The lines are for this coverage, and include the field of the species in the other cells. In three PBEsol tests outside metals, a quarter of the coverage moved a line by 0.14 to 0.37 eV, or 14 to 27% of the species' change to the vacuum level. A line also depends on its structure: bonds 0.02 Å shorter moved one molecule's Hf 4f by 0.22 eV.", "substrate": {"about": "Its own lines are of a hole in a supercell of 96 atoms of the bulk crystal, at the slab's calculated lattice. The scales' crystals have lattices of their own, so even a pure metal's line can differ a little from the one that sets its scale.", "binding_energy_eV": {"Ru 3d5/2": {"r²SCAN": 279.99, "RPBE": 280.0, "PBEsol": 279.99}}, "clean_face's_work_function_eV": {"r²SCAN": 5.05, "RPBE": 4.87, "PBEsol": 5.17}, "work_function_with_the_species_in_r²SCAN_eV": 3.94}, "lines": [{"line": "S 2p3/2", "atom": "S1", "which_is": "S in BuSH, bonded to H and C, and to 2 Ru of the surface", "atoms_like_it_with_itself": 1, "bond_lengths_ang": {"H": [1.36], "C": [1.85], "surface Ru": [2.3, 2.33]}, "height_over_the_clean_face's_outermost_heavy_atom_ang": 1.9, "binding_energy_eV": {"r²SCAN": 164.01, "RPBE": 163.99, "PBEsol": 163.98}, "shifts": [{"from": "free BuSH's S bonded to H and C", "eV": {"r²SCAN": 0.02, "RPBE": -0.16, "PBEsol": 0.07}, "initial-state_part_in_r²SCAN_eV": 3.31, "final-state_part_in_r²SCAN_eV": -3.29}], "in_r²SCAN": {"bader_charge_without_and_with_the_hole_e": [-0.03, -0.25], "species'_gain_of_bader_electrons_with_the_hole": 0.8, "correction_for_the_hole's_images_already_included_eV": -0.01}}, {"line": "C 1s", "atom": "C2", "which_is": "C in BuSH, bonded to 2 H, C and S", "atoms_like_it_with_itself": 1, "bond_lengths_ang": {"H": [1.09, 1.09], "C": [1.52], "S": [1.85]}, "height_over_the_clean_face's_outermost_heavy_atom_ang": 3.2, "binding_energy_eV": {"r²SCAN": 284.94, "RPBE": 284.91, "PBEsol": 284.9}, "shifts": [{"from": "free BuSH's C bonded to 2 H, C and S", "eV": {"r²SCAN": -1.3, "RPBE": -1.43, "PBEsol": -1.25}, "initial-state_part_in_r²SCAN_eV": 1.48, "final-state_part_in_r²SCAN_eV": -2.78}], "in_r²SCAN": {"bader_charge_without_and_with_the_hole_e": [-0.1, -1.08], "species'_gain_of_bader_electrons_with_the_hole": 0.68, "correction_for_the_hole's_images_already_included_eV": -0.04}}, {"line": "C 1s", "atom": "C3", "which_is": "C in BuSH, bonded to 2 H and 2 C", "atoms_like_it_with_itself": 2, "bond_lengths_ang": {"H": [1.1, 1.1], "C": [1.52, 1.52]}, "height_over_the_clean_face's_outermost_heavy_atom_ang": 3.9, "doubt": "With a hole in every cell the work function is under 2 eV, so the species probably draws too many electrons. In one such test, putting the holes twice as far apart cut those by 30%, and the line by 0.11 eV.", "binding_energy_eV": {"r²SCAN": 284.93, "RPBE": 284.95, "PBEsol": 284.84}, "shifts": [{"from": "free BuSH's C bonded to 2 H and 2 C (the mean of 2 such atoms, at 290.67 eV in r²SCAN)", "eV": {"r²SCAN": -0.69, "RPBE": -0.81, "PBEsol": -0.71}, "initial-state_part_in_r²SCAN_eV": 0.96, "final-state_part_in_r²SCAN_eV": -1.65}], "in_r²SCAN": {"bader_charge_without_and_with_the_hole_e": [0.05, -1.07], "species'_gain_of_bader_electrons_with_the_hole": 0.42, "range_of_the_like_atoms'_initial-state_shifts_from_this_one_eV": [0.0, 0.32], "correction_for_the_hole's_images_already_included_eV": -0.17}}, {"line": "C 1s", "atom": "C4", "which_is": "C in BuSH, bonded to 3 H and C", "atoms_like_it_with_itself": 1, "bond_lengths_ang": {"H": [1.09, 1.09, 1.09], "C": [1.52]}, "height_over_the_clean_face's_outermost_heavy_atom_ang": 4.1, "doubt": "With a hole in every cell the work function is under 2 eV, so the species probably draws too many electrons. In one such test, putting the holes twice as far apart cut those by 30%, and the line by 0.11 eV.", "binding_energy_eV": {"r²SCAN": 284.78, "RPBE": 284.82, "PBEsol": 284.66}, "shifts": [{"from": "free BuSH's C bonded to 3 H and C", "eV": {"r²SCAN": -0.82, "RPBE": -0.92, "PBEsol": -0.83}, "initial-state_part_in_r²SCAN_eV": 0.8, "final-state_part_in_r²SCAN_eV": -1.62}], "in_r²SCAN": {"bader_charge_without_and_with_the_hole_e": [0.07, -1.11], "species'_gain_of_bader_electrons_with_the_hole": 0.38, "correction_for_the_hole's_images_already_included_eV": -0.21}}, {"line": "Ru 3d5/2", "atom": "Ru5", "which_is": "surface Ru bonded to 9 Ru, and to S of the species", "atoms_like_it_with_itself": 2, "bond_lengths_ang": {"Ru": "2.62 to 2.75", "species S": [2.3]}, "height_over_the_clean_face's_outermost_heavy_atom_ang": 0.0, "binding_energy_eV": {"r²SCAN": 279.75, "RPBE": 279.76, "PBEsol": 279.77}, "shifts": [{"from": "the substrate's own line", "eV": {"r²SCAN": -0.24, "RPBE": -0.24, "PBEsol": -0.22}, "initial-state_part_in_r²SCAN_eV": -0.24, "final-state_part_in_r²SCAN_eV": 0.0}], "in_r²SCAN": {"bader_charge_without_and_with_the_hole_e": [0.01, -0.27], "correction_for_the_hole's_images_already_included_eV": 0.0}}], "agreement_of_the_functionals": {"shifts_whose_sign_they_agree_on": 4, "shifts_whose_sign_they_disagree_on": 0, "other_shifts_within_0.1_eV_of_zero_in_one_or_more": 1, "their_mean_span": "0.13 eV, or 21% of the shifts' mean size"}, "clean_face's_top_atoms'_binding_energies_in_r²SCAN_eV": ["Ru bonded to 9 Ru, 0.0 Å deep: 279.65", "Ru bonded to 12 Ru, 2.0 Å deep: 280.16"], "structure": {"about": "In Å, with z along the outward normal. The atoms with lines are numbered, and the rest of the species and the slab's nearest atoms follow.", "cell_ang": [[10.788, 0.0, 0.0], [-5.394, 9.343, 0.0], [0.0, 0.0, 22.0]], "atoms": ["S1 0.00 0.00 0.00", "C2 1.24 -0.45 1.30", "C3 1.64 1.99 2.00", "C4 2.72 3.05 2.19", "Ru5 0.68 1.13 -1.89", "C 2.24 0.67 1.55", "H 3.45 2.75 2.94", "H 3.25 3.22 1.25", "H 2.29 4.01 2.50", "H 0.93 2.34 1.25", "H 1.08 1.85 2.93", "H 2.81 0.83 0.62", "H 2.96 0.30 2.28", "H 0.66 -0.71 2.18", "H 1.72 -1.35 0.91", "H -0.89 0.60 0.84", "Ru -0.67 -1.23 -1.86", "Ru -0.68 1.90 -3.99", "Ru 0.67 -0.44 -3.99", "Ru 2.03 1.91 -3.99", "Ru 3.38 1.13 -1.93", "Ru 2.02 3.47 -1.93", "Ru -0.69 3.47 -1.93", "Ru 2.06 -1.25 -1.94", "Ru -2.07 1.15 -1.95", "Ru 4.72 3.46 -1.93"]}, "run_times": ["the ground state of a slab in VASP, in PBEsol and then RPBE and then r²SCAN (79 atoms): 1,381 s on 16 vCPUs (Intel Xeon).", "a core hole of a slab in VASP, in PBEsol and then RPBE and then r²SCAN, 5 runs (79 atoms): 1,260 to 1,687 s each on 16 vCPUs (AMD EPYC)."]}